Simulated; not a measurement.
{"formula": "MgHg2Cd2Te5", "space_group": "I-4m2", "property": "surface energy and band edges", "of": {"face": "(1 0 1)", "terminations": ["Hg, with Te at 0.23 Å and Mg at 0.91 Å beneath it as cut", "Te, with Cd at 0.23 Å, Te at 0.90 Å and Cd at 1.13 Å beneath it as cut"]}, "method": {"name": "r²SCAN+rVV10 on a slab", "program": "dft"}, "notes": ["The cut breaks 2.7 Cd–Te (2.82 to 2.83 Å), 2.7 Hg–Te (2.82 to 2.83 Å) and 1.3 Mg–Te (2.79 Å) bonds per nm², for the two new faces together.", "The slab's two sides differ, so its energy and stress are their means, and any pair of numbers is in the order of the terminations.", "The slab is bare and stoichiometric. A learned potential (PET-OMat) chose its cut.", "The values leave out spin–orbit coupling.", "The remaining notes are on the crystal's structure and ground state.", "The ground state's two gaps alone don't show whether spin–orbit coupling has inverted the bands.", "Without spin–orbit coupling, a narrow gap in r²SCAN+rVV10 of a compound of Sb, Te, Hg or Tl can be too wide as well as too narrow.", "With spin–orbit coupling a gap in r²SCAN+rVV10 is usually too narrow, unless the bands are inverted, so it needn't be nearer the real one than the gap without."], "caution": "Some of these results are doubtful; see the notes after them.", "values": {"mean_surface_energy_J_per_m2": null, "ionisation_energy_eV": null, "electron_affinity_eV": null}, "structure": {"cell": {"a": 4.606, "c": 32.434}, "sites": [["Mg", "2a", 0, 0, 0], ["Hg", "4e", 0, 0, 0.1997], ["Cd", "4e", 0, 0, 0.401], ["Te", "2c", 0, 0.5, 0.25], ["Te", "4f", 0, 0.5, 0.0484], ["Te", "4f", 0, 0.5, 0.6491]], "relaxed_in": "r²SCAN+rVV10", "starting_structure": "a calculated one, made by putting other elements into a structure from the Materials Project or the Crystallography Open Database and relaxing it with the learned potential PET-OMat", "slab": {"atoms": 50, "thickness_A": 22.8, "surface_cell": {"a": 4.61, "b": 16.54, "gamma": 98.0}}}, "ground_state": {"method": "r²SCAN+rVV10", "program": "dft", "energy_above_hull_meV_per_atom": 4, "magnetic_order": "none"}, "notes_on_the_results": {"notes": ["As cut, the slab seems to have an electric field inside, from a polar cut or from charge that passes between its sides, and it wasn't relaxed. Another termination of this face needn't have one. Such a field tilts a slab's levels, and makes its energy depend on its thickness. So its figures are unreliable, and none is given as a value."], "on_the_method": {"known_error": "None applies, since it gives no value."}}, "run_times": {"this_property": ["The learned potential PET-OMat, first guess at the structure, which DFT may not use (10 atoms): 8 s on 4 vCPUs (AMD EPYC).", "The learned potential PET-OMat, screening and relaxations of candidate slabs, 4 runs (at most 128 atoms): from 43 s (1 face) to 4.1 min (14 faces) on 16 vCPUs (AMD EPYC), summing to 6.5 min.", "r²SCAN+rVV10 single point, 12 runs: from 31 s (50 atoms, 3 k-points, cell with vacuum) to 4.8 min (50 atoms, 48 k-points, cell with vacuum) on 16 vCPUs, summing to 23 min.", "r²SCAN+rVV10 single point, 7 runs: from 28 s (10 atoms, 150 k-points) to 2.5 min (50 atoms, 7 k-points, cell with vacuum) on 4 vCPUs, summing to 7.6 min.", "r²SCAN+rVV10 relaxation in a fixed cell (20 atoms, 16 k-points, cell with vacuum, 5 steps): 1.7 min on 4 vCPUs (Intel Xeon 6975P-C).", "r²SCAN+rVV10 relaxation in a fixed cell, 4 runs (cell with vacuum): from 56 s (50 atoms, 4 k-points, 5 steps) to 3.4 min (80 atoms, 5 k-points, 5 steps) on 16 vCPUs (AMD EPYC), summing to 8.4 min.", "r²SCAN+rVV10 relaxation in a fixed cell (50 atoms, 5 k-points, cell with vacuum, 4 steps): 6 s on one H100 GPU.", "r²SCAN+rVV10 single point with band energies, 3 runs (cell with vacuum): from 2.8 min (40 atoms, 25 k-points, bands at 13 k-points) to 6.1 min (80 atoms, 7 k-points, bands at 13 k-points) on 16 vCPUs, summing to 13 min.", "r²SCAN+rVV10 single point with band energies, 2 runs (10 atoms, bands at 1 k-point): 13 s (49 k-points) and 18 s (81 k-points) on 4 vCPUs (AMD EPYC).", "HSE06 single point (10 atoms, 49 k-points): 24 s on 16 vCPUs (AMD EPYC).", "HSE06 single point (20 atoms, 9 k-points, cell with vacuum): 7.2 min on 16 vCPUs (AMD EPYC).", "HSE06 single point, 2 runs (50 atoms, cell with vacuum): 2.1 h (4 k-points) and 2.4 h (3 k-points) on 32 vCPUs.", "Together these used 162 vCPU-hours and 6 s of an H100.", "These runs were for 5 cuts of its faces together."]}}